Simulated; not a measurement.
{"kind": "a ferroelectric domain wall's energy and its barrier to moving", "material": "InN", "phase": "wurtzite (P6₃mc), whose non-polar parent has flat hexagonal layers. That phase is assumed, and needn't be the stable one, nor switch in practice", "condition": "on its own relaxed lattice", "wall": "180° wall on (31-40), an IDB* with a kink every 3½ cells, whose step moves those kinks", "method": "Plane-wave PAW DFT at 0 K, with no applied field and no zero-point energy, in our DFT code, whose builds are named with the runs below. The main method is r²SCAN+rVV10, on whose forces the structures were relaxed. The periodic cell has 140 sites and two walls, and is 30 Å long. Its first two vectors are the single domain's, and its third was free. The two domains were joined at a plane and relaxed, from 3 starts. The learned potential PET-MAD then relaxed 15 shaken or shifted copies of one wall, and DFT tried 1 of the other forms that it found. The step is a climbing elastic band of 7 images, on which one wall moves by 0.85 Å to its next like place, everywhere at once. PET-MAD relaxed 4 starting paths, and DFT 2 of them, with steps that the potential proposed. All that was done again in r²SCAN and PBEsol, each from its own relaxed crystal. The values in LDA and HSE06 are single points on the main method's structures, stretched to each one's own lattice, which tend to agree better than separate relaxations would. Our DFT code's energies are on a 3×2×1 k-mesh through Γ, where the relaxations had it shifted, at a cutoff of 540 eV (510 in HSE06). Its search for lower electronic states was on for each of those points. They began as closed shells, and all of the main method's were also tested with spin. A real wall moves far more easily, by small nuclei and with the help of heat.", "numerical_checks": "In a few early wurtzites and PbTiO₃, VASP's wall energies and barriers on the same structures lay within 3% of these. In 19 walls a search three times as wide changed no energy by over 0.1%, and lowered no barrier by over 3.4 mJ/m² (7%). In short cells of 17 wurtzites and PbTiO₃ the RPA's wall energies lay 3 to 14% over r²SCAN's, and its barriers within 9%. In AgI, CuI and CuBr its energies were 25 to 290% higher, and its barriers up to 41%. In nine fluorites its energies lay within 3%, but for the Pbca wall's, which were about 10 mJ/m² (35 to 71%) lower, and its barriers were up to 54% higher. In longer cells GaN's values moved by under 1%, and the energy and barrier of PbTiO₃'s 90° wall by 1.5 and 11%.", "series": ["Domain walls in InN, on its own relaxed lattice, changing the wall", "The 180° wall on (31-40), an IDB* with a kink every 3½ cells, whose step moves those kinks, in bulk InN that is strained across its polar axis, changing the biaxial strain", "The 180° wall on (31-40), an IDB* with a kink every 3½ cells, whose step moves those kinks, in crystals of the wurtzite family on their own lattices, changing the crystal"], "lab_check": "No measured barrier or binding energy was found, nor any directly measured wall energy, so those are unchecked. The main method met five of six marks on walls' structure and gap, which were set beforehand. At GaN's (10-10) wall one domain's Ga layers lie 7.5 pm along c from the other's N layers, against a measured 8 ± 1 (7% less), and the wall expands by 4.7 pm, against 0 ± 4, which is the miss (1.7% of the planes' spacing; Labat et al., doi:10.1021/acsnano.5b03857). That plane is lower than (11-20), as is seen. The gap there is unchanged within 0.4%, where luminescence suggests a fall of 0.55% (arXiv:1607.04036). That met its mark only barely, so small changes of a gap shouldn't be trusted. In GaN with 31% Sc, the steps between facing columns are 2% larger for the metals, and 15% smaller for N, than those imaged in a film that its authors modelled at that share (arXiv:2312.08645).", "doubts": ["Some of these results are doubtful; see the notes after them."], "wall_energy_mJ_per_m2": {"r²SCAN+rVV10": 251.0, "r²SCAN": 231.0, "PBEsol": 228.1, "LDA": 250.5, "HSE06": 223.9}, "barrier_to_one_step_mJ_per_m2": {"r²SCAN+rVV10": 99.3, "r²SCAN": 98.6, "PBEsol": 97.8, "LDA": 104.2, "HSE06": 101.5}, "agreement": "The methods agree on the sign of the wall's energy, and span 11% of the largest value. The methods agree on the sign of the barrier, and span 6% of the largest value.", "frame": "The wall lies in the xy plane, with the domain A above it and B below, and a step moves it upwards, so that B grows. From the non-polar parent, A's cations are shifted against its anions towards +x, and B's towards −x, and at a 90° wall both towards +z as well. A row is a line of atoms along x.", "in_r²SCAN+rVV10": {"single_domain": {"lattice_Å": {"a": 3.538, "c": 5.705}}, "expansion_across_the_wall_pm": 7, "offset_of_A's_cation_lattice_from_B's_along_x_and_y_pm": [68, 0], "rows_across_the_wall": {"columns": "element, height above the wall (Å), shift along x (Å) from the middle of its three anions in the basal plane and the two along c", "rows": ["In -6.9 -0.688", "In -6.7 -0.688", "In -6.1 -0.688", "In -5.8 -0.687", "In -5.2 -0.691", "In -5.0 -0.686", "In -4.4 -0.693", "In -4.1 -0.689", "In -3.5 -0.692", "In -3.3 -0.687", "In -2.7 -0.690", "In -2.4 -0.682", "In -1.8 -0.521", "In -1.6 -0.685", "In -1.0 -0.523", "In -0.7 -0.517", "In -0.1 -0.519", "In 0.1 0.519", "In 0.7 0.517", "In 1.0 0.523", "In 1.6 0.685", "In 1.8 0.521", "In 2.4 0.682", "In 2.7 0.690", "In 3.3 0.687", "In 3.5 0.692", "In 4.1 0.689", "In 4.4 0.693", "In 5.0 0.686", "In 5.2 0.691", "In 5.8 0.687", "In 6.1 0.688", "In 6.7 0.688", "In 6.9 0.687", "In 7.5 0.688"]}, "bonds_and_charges": {"about": "An ion's neighbours are the counter-ions within 1.27 times the mean of its three shortest bonds.", "in_a_domain": {"In": {"ions_by_number_of_neighbours": {"4": 2}, "shortest_mean_longest_bond_Å": [2.155, 2.158, 2.165], "least_and_most_Bader_charge": [1.55, 1.55]}, "N": {"least_and_most_Bader_charge": [-1.55, -1.55]}}, "within_2.9_Å_of_the_wall": {"In": {"ions_by_number_of_neighbours": {"4": 14}, "shortest_mean_longest_bond_Å": [2.122, 2.154, 2.205], "least_and_most_Bader_charge": [1.55, 1.57]}, "N": {"least_and_most_Bader_charge": [-1.56, -1.55]}}, "the_same_at_the_top_of_the_step": {"In": {"ions_by_number_of_neighbours": {"3": 1, "4": 12}, "shortest_mean_longest_bond_Å": [2.102, 2.151, 2.269], "least_and_most_Bader_charge": [1.53, 1.57]}, "N": {"least_and_most_Bader_charge": [-1.58, -1.55]}}}, "step": {"wall's_area_in_the_cell_Å2": 72.8, "images'_energies_meV": [0, 169, 393, 451, 376, 451, 392, 170, 0], "share_of_the_step's_dipole_by_formal_charges": [0.0, 0.12, 0.24, 0.33, 0.5, 0.67, 0.76, 0.88, 1.0], "furthest_move": "N, by 0.68 Å", "order": "The cell's 2 moving rows go one after another."}}, "in_r²SCAN": {"lattice_Å": {"a": 3.547, "c": 5.722}}, "in_PBEsol": {"lattice_Å": {"a": 3.537, "c": 5.713}}, "band_edges": {"about": "On the k-mesh, with the potentials lined up in the middles of the domains.", "r²SCAN+rVV10": {"gap_of_a_single_domain_eV": 0.07, "gap_of_the_cell_with_walls_eV": 0.087, "shifts_of_its_valence_and_conduction_edges_eV": [0.01, 0.02]}, "HSE06": {"gap_of_a_single_domain_eV": 0.717, "gap_of_the_cell_with_walls_eV": 0.749, "shifts_of_its_valence_and_conduction_edges_eV": [0.0, 0.04]}}, "structure_in_r²SCAN+rVV10": {"about": "The atoms within 5.5 Å of the plane where the domains were joined, in Å.", "cell": [[5.705, 0.0, 0.0], [0.0, 12.756, 0.0], [0.0, 7.35, 29.884]], "atoms": ["In 2.508 2.351 -5.283", "N 0.345 2.352 -5.278", "In -0.341 9.707 -4.987", "N 3.199 9.705 -4.989", "In 2.506 -1.089 -4.432", "N 0.345 -1.086 -4.424", "In -0.344 6.276 -4.144", "N 3.198 6.271 -4.144", "In 2.507 8.231 -3.578", "N 0.345 8.234 -3.571", "In -0.342 2.840 -3.290", "N 3.202 2.847 -3.300", "In 2.508 4.800 -2.723", "N 0.349 4.799 -2.731", "In -0.339 -0.595 -2.433", "N 3.207 -0.599 -2.448", "In 2.537 1.361 -1.912", "N 0.332 1.362 -1.905", "In -0.341 8.732 -1.581", "N 3.206 8.725 -1.594", "In 2.537 10.682 -1.051", "N 0.333 10.684 -1.045", "In -0.313 5.325 -0.761", "N 3.189 5.310 -0.763", "In 2.539 7.248 -0.191", "N 0.337 7.261 -0.186", "In 0.312 1.862 0.193", "N 2.514 1.849 0.187", "In 3.164 3.786 0.761", "N -0.338 3.800 0.763", "In 0.315 11.184 1.052", "N 2.518 11.181 1.046", "In 3.192 0.378 1.583", "N -0.354 0.385 1.595", "In 0.314 7.750 1.913", "N 2.519 7.750 1.906", "In 3.190 9.706 2.435", "N -0.355 9.709 2.451", "In 0.343 4.310 2.724", "N 2.502 4.312 2.731", "In 3.193 6.271 3.291", "N -0.351 6.264 3.301", "In 0.344 0.879 3.579", "N 2.507 0.876 3.572", "In 3.194 2.835 4.144", "N -0.347 2.839 4.144", "In 0.345 10.200 4.435", "N 2.506 10.198 4.427", "In 3.192 12.160 4.990", "N -0.347 12.161 4.992", "In 0.344 6.760 5.282", "N 2.506 6.760 5.278"]}, "notes_on_the_results": {"doubts": ["In r²SCAN+rVV10 the filled and empty levels of one structure lie only 0.07 eV apart, so its charges may not be where they are named.", "In LDA the filled and empty levels of one structure lie only 0.00 eV apart, so its charges may not be where they are named.", "In r²SCAN the filled and empty levels of one structure lie only 0.08 eV apart, so its charges may not be where they are named.", "In PBEsol the filled and empty levels of one structure lie only 0.00 eV apart, so its charges may not be where they are named."]}, "run_times": ["r²SCAN+rVV10 relaxation of the unit cell in our DFT code, with starts or steps proposed by the learned potential PET-MAD, and its Berry phases (4 atoms): 31 s on 8 vCPUs (AMD EPYC).", "r²SCAN+rVV10 relaxations and elastic bands of a clean wall in our DFT code, with starts or steps proposed by the learned potential PET-MAD (140 atoms): 1,553 s on 16 vCPUs (AMD EPYC).", "r²SCAN+rVV10 single points in our DFT code, with a search for lower electronic states (140 atoms): 902 s on 16 vCPUs (AMD EPYC).", "LDA relaxation of the unit cell in our DFT code, with starts or steps proposed by the learned potential PET-MAD (4 atoms): 38 s on 8 vCPUs (AMD EPYC).", "LDA single points in our DFT code, with a search for lower electronic states (140 atoms): 121 s on 16 vCPUs (AMD EPYC).", "HSE06 relaxation of the unit cell in our DFT code, with starts or steps proposed by the learned potential PET-MAD (4 atoms): 29 s on 8 vCPUs (AMD EPYC).", "HSE06 single points in our DFT code, with a search for lower electronic states (140 atoms): 66 s on one H200.", "r²SCAN relaxation of the unit cell in our DFT code, with starts or steps proposed by the learned potential PET-MAD, and its Berry phases (4 atoms): 30 s on 8 vCPUs (AMD EPYC).", "r²SCAN relaxations and elastic bands of a clean wall in our DFT code, with starts or steps proposed by the learned potential PET-MAD (140 atoms): 932 s on 16 vCPUs (AMD EPYC).", "r²SCAN single points in our DFT code, with a search for lower electronic states (140 atoms): 135 s on 16 vCPUs (AMD EPYC).", "PBEsol relaxation of the unit cell in our DFT code, with starts or steps proposed by the learned potential PET-MAD (4 atoms): 35 s on 8 vCPUs (AMD EPYC).", "PBEsol relaxations and elastic bands of a clean wall in our DFT code, with starts or steps proposed by the learned potential PET-MAD (140 atoms): 2,251 s on 16 vCPUs (AMD EPYC).", "PBEsol single points in our DFT code, with a search for lower electronic states (140 atoms): 122 s on 16 vCPUs (AMD EPYC)."]}